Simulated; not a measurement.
{"formula": "CrNi3", "space_group": "Pm-3m", "property": "magnetic moments under pressure", "method": {"name": "r²SCAN, from cells of slightly less and more volume with the shape and atoms relaxed, at 0 K", "program": "dft", "known_error": "In our tests of r²SCAN on three strongly magnetic metals, the net moment's fall with pressure was within 12% of the measured one in two of them, but three times too small in YFe₂, and in 29 crystals whose d ln m/d ln V was 1 or more, another meta-GGA found no magnetic order in half, and typically differed by a factor of two in the rest."}, "notes": ["The remaining notes are on the crystal's structure and ground state.", "r²SCAN puts the magnetic metals Cr, Fe and Co too low in energy beside many of their compounds, so one that has been made can seem unstable, most of all where that element is among its competing phases.", "r²SCAN can give a metal moments that are too large, or that the real one lacks, and can choose the wrong order."], "structure": {"cell": {"a": 3.528}, "sites": [["Cr", "1a", 0, 0, 0], ["Ni", "3c", 0, 0.5, 0.5]], "relaxed_in": "r²SCAN", "starting_structure": "a calculated one from the Materials Project"}, "values": {"log_moment_slope_with_log_volume": 1.82, "hydrostatic_bulk_modulus_GPa": 195}, "ground_state": {"method": "r²SCAN", "program": "dft", "energy_above_hull_meV_per_atom": 22, "magnetic_order": "ferromagnetic"}, "notes_on_the_results": {"notes": ["With 2% less and more volume (steps of 0.02 in ln V), and the shape and atoms relaxed, in the same magnetic order, the pressure changes by +4.09 and −3.70 GPa, which is a bulk modulus of 195 GPa.", "The integral of the spin density's size, which is 0.88 μB per atom, changes by −3.49% when squeezed and by +3.79% when stretched, so d ln m/d ln V is 1.82. The net moment changes by −0.003 and +0.004 μB per formula unit."]}, "run_times": {"this_property": ["r²SCAN relaxation in a fixed cell, 3 runs (4 atoms, 4,394 k-points, spin-polarised, 1 step): 7 to 10 s each on 16 vCPUs (AMD EPYC), summing to 25 s."]}}